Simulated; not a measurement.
{"formula": "K2PbO3", "space_group": "P6_3/mcm", "property": "refractive index and optical absorption", "method": {"name": "r²SCAN by independent particles, moved to HSE06's gap, without excitons, local fields, phonons or spin–orbit coupling", "program": "dft", "known_error": "In our tests on 54 crystals with direct gaps over 1.2 eV, it missed the refractive index measured below the gap by 3% on average, while Abbe numbers were about a quarter too high, and absorption near the edge was often only half the measured."}, "notes": ["If p, d or f levels of Pb form a band edge, spin–orbit coupling mixes them, which can brighten a weak or forbidden transition, though not one that parity forbids.", "The onsets share the error of HSE06's gap. In our tests on 150 semiconductors to which it gave 1 to 4 eV, HSE06 missed the measured gap by 0.3 eV on average, and was up to about 1 eV too narrow in ionic ones.", "The remaining notes are on the crystal's structure and ground state.", "The measured crystal that matches it was made under high pressure, and may be only metastable at normal pressure.", "The gap in r²SCAN is typically 20 to 30% too narrow, by our tests."], "caution": "The crystal's structure or ground state is in some doubt; see the notes after the results.", "values": {"refractive_index_at_long_wavelengths": 2.01, "electronic_permittivity": 4.03, "refractive_index_at_589_nm": 2.13, "refractive_index_at_589_nm_by_polarisation": {"across c": 2.15, "along c": 2.08}, "birefringence_at_long_wavelengths": 0.056, "birefringence_at_589_nm": 0.066, "abbe_number": null, "onset_of_direct_absorption_at_1_per_μm_eV": 2.73, "onset_above_band_gap_eV": 0.31, "onset_of_direct_absorption_at_10_per_μm_eV": 3.11, "direct_absorption_at_589_nm_per_μm": 0, "efficiency_of_an_ideal_solar_cell_0.5_μm_thick_by_direct_absorption_percent": 8.3}, "structure": {"cell": {"a": 6.014, "c": 12.405}, "sites": [["K", "2b", 0, 0, 0], ["K", "6g", 0.3113, 0, 0.25], ["Pb", "4d", "1/3", "2/3", 0], ["O", "12k", 0.3867, 0, 0.6001]], "relaxed_in": "r²SCAN", "starting_structure": "a measured one from the Crystallography Open Database"}, "ground_state": {"method": "r²SCAN", "program": "dft", "energy_above_hull_meV_per_atom": 0, "magnetic_order": "none"}, "notes_on_the_results": {"notes": ["Every transition is moved up by 0.73 eV, which makes the least direct gap 2.52 eV, as in HSE06. The band gap in HSE06 is 2.42 eV, and without phonons nothing is absorbed between the two.", "The transition across r²SCAN's least direct gap, at Γ, is forbidden or nearly so: its Kane energy 2|p|²/m is under 0.01 eV. The first transition at that point whose mean Kane energy is 1 eV or more lies 0.22 eV higher.", "The polarisations' onsets lie close together: their spread, from where one reaches 1 per μm to where all do, is 0.03 eV.", "Up to 10 eV, the mean ε₂, smoothed, has 6 peaks, of which the lowest in energy and the most prominent are 2.4 at 4.1 eV, 2.8 at 5.0 eV, 3.8 at 7.8 eV and 5.2 at 8.8 eV.", "The mean index rises by 0.1551 from 656 to 486 nm, for an Abbe number of 7.3, which doesn't count, since the crystal absorbs at or near those wavelengths.", "Sunlight (AM1.5G) offers 7.3 mA/cm² above the band gap of 2.42 eV, of which a film 500 nm thick on a mirror, with no reflection at its front, absorbs 4.3 by direct transitions. With only the radiative loss of a perfect absorber with that gap, a film's efficiency would be 8.3%.", "The remaining notes are on the crystal's structure and ground state.", "Learned potentials relaxed some other structures of this formula and put them higher, and DFT didn't calculate them, so one may still be lower."]}, "run_times": {"this_property": ["HSE06 single point with band energies (24 atoms, 32 k-points, bands at 3 k-points): 55 s on 16 vCPUs (AMD EPYC).", "r²SCAN single point with independent-particle optics, 2 runs (24 atoms, 75 k-points): 19 s (1 k-point for the optics, 36 empty bands) and 11 min (80 empty bands) on 4 vCPUs (AMD EPYC).", "Together these used 58 vCPU-minutes."]}}